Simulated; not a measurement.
{"material": "amorphous SiO₂/largely crystalline HfO₂ with an oxide layer of 50% Ca and 50% Zr", "family": "dipole layers between amorphous silica and largely crystalline hafnia", "design": {"dopant": "Zr", "codopant": "Ca", "share": 50}, "added_cations_1e14_per_cm2": {"Ca": 3.63, "Zr": 3.63}, "method": "Learned potentials made this structure. NEP89 quenched the two films, and PET-MAD relaxed them, and then, with every mass set to 25 u, melted the middle of the stack at 5000 K, held it at 3200 K for 4.5 ps, cooled it to 1400 K in 9 ps and then to 100 K, and relaxed it. r²SCAN at 500 eV (PAW, Γ point, dipole correction) then relaxed it for up to 12 steps, towards 0.12 eV/Å. Atoms tagged 0 stayed where the potentials put them, and those tagged 2 moved as one body. The undoped stacks' and crystalline oxides' values were calculated beforehand in the DFT code, with the same PAW files. A threshold shift is the vacuum step of a blank, which is the same stack with a layer of HfO₂, less this stack's.", "check_against_measurements": "This method missed its check: for six elements, differences between mean shifts were 0.32 V off, where 0.25 was allowed and predicting no change gives 0.44. That supports a large change's direction, and not its size. The other quantities are unchecked. No measured shift was compared for Ca. No measured shift was compared for Zr.", "limits": "There is no silicon channel, gate metal or fixed charge, and the layer was put at the interface by hand. The potentials have no explicit long-range electrostatics. PET-MAD's energies favour large dipoles more than r²SCAN's do, so it probably exaggerates differences between layers. The slab's free faces can set its gap. The melt's height is fixed by an assumed volume for each oxide, which the added thickness mostly repeats.", "note": "This is one small glass. Its step scatters from glass to glass by 0.6 to 1.2 V, depending on the layer, so only the mean of many is a prediction. A state's shares are as the DFT code divides it among the atoms, and another division would give other shares.", "zero_of_the_shifts": "The blank only adds HfO₂ to HfO₂, which should shift nothing, yet its vacuum step lies 0.26 ± 0.05 V from that of the stack with no layer, for an unknown cause. So the zero of these shifts is unsure by about that much, and those from the blank were mostly more negative than the measured ones.", "threshold_shift_of_all_cells_V": {"mean": -0.482, "standard_error": 0.075, "cells": 127, "mean_from_the_stack_with_no_layer": -0.213}, "r2SCAN": {"vacuum_step_hafnia_less_silica_eV": -2.081, "slab_gap_eV": 3.461, "highest_filled_state_shares": {"O": 0.95, "Si": 0.04, "Hf": 0.0, "Zr": 0.0, "Ca": 0.01}, "lowest_empty_state_shares": {"O": 0.39, "Si": 0.0, "Hf": 0.61, "Zr": 0.0, "Ca": 0.0}, "threshold_shift_V": 0.666, "largest_force_left_eV_per_angstrom": 0.074, "dopants": {"Ca": {"effective_coordination_number": 4.19, "oxygen_bond_angstrom": 2.33, "share_of_its_oxygens_on_Si": 0.8, "share_of_its_oxygens_on_Hf": 0.33}, "Zr": {"effective_coordination_number": 5.42, "oxygen_bond_angstrom": 2.085, "share_of_its_oxygens_on_Si": 0.39, "share_of_its_oxygens_on_Hf": 0.7}}, "Si_O_Si_bridges": 41, "oxygens_on_one_Si": 15, "O_O_bonds": 0}, "structure_from_the_learned_potentials": {"cell_angstrom": [10.5, 10.5, 29.0], "elements": "O O O O O Si Si O Si Si Si O Si Si O O O Si O Si Si O O Si Si Si O O O O O Si O O O O O O O O Si O O O Si O O O O O O O O Si O O O Si Si O Si Si Si O Si O Si O O O O O Hf O O O Hf O Hf O O O O O O O Hf O O O Hf Hf O O O O Hf O O O O O O Hf Hf O Hf O Hf O O Hf O O Hf Hf O O Hf O Hf O Hf O Hf O Hf O O Hf O Hf O O Hf O O O O O O O Hf Hf O O O Zr O Zr O O O Zr Ca Ca Ca O Zr O Ca O O O", "tags": "10101100000011110010110100110001001100111010000101011100101101001011011021122222121211221221222121211111111222211122211221121112221212122121121111111111111111111111", "positions_angstrom": [[8.399, 6.014, 12.46], [6.463, 9.793, 5.302], [7.806, 1.816, 14.953], [7.145, 3.904, 5.683], [7.0, 3.875, 11.926], [9.386, 0.849, 9.072], [5.062, 9.721, 6.14], [4.737, 3.018, 6.226], [2.286, 0.317, 6.22], [1.471, 7.931, 7.489], [6.609, 5.971, 8.576], [3.157, 4.156, 7.956], [2.366, 5.299, 12.02], [9.339, 2.236, 14.767], [1.304, 8.227, 9.074], [2.214, 1.743, 13.054], [5.326, 6.929, 8.201], [5.747, 4.28, 6.418], [0.876, 4.983, 12.558], [3.699, 2.698, 7.416], [1.183, 9.551, 10.016], [4.134, 2.271, 11.28], [3.79, 0.089, 5.584], [3.523, 2.616, 12.73], [8.681, 3.822, 6.251], [6.807, 9.943, 8.57], [10.18, 10.184, 9.84], [5.401, 8.916, 12.398], [4.597, 8.189, 6.031], [6.177, 4.528, 7.969], [0.676, 4.201, 8.595], [3.547, 1.33, 9.951], [8.748, 3.639, 7.871], [8.982, 10.395, 5.363], [2.688, 6.89, 12.36], [6.823, 5.867, 10.168], [1.889, 9.407, 6.932], [8.011, 6.479, 7.855], [9.673, 2.252, 9.816], [7.716, 0.782, 9.0], [2.157, 3.992, 9.245], [4.516, 2.015, 8.635], [4.68, 2.212, 13.836], [9.978, 0.842, 7.58], [9.97, 1.032, 5.964], [5.452, 10.163, 7.68], [8.366, 7.775, 5.54], [2.268, 2.484, 9.766], [2.732, 6.909, 7.237], [2.406, 0.079, 9.838], [0.962, 0.732, 5.356], [0.466, 7.454, 13.667], [4.807, 0.225, 10.302], [1.658, 8.108, 12.757], [9.45, 2.54, 5.604], [2.49, 1.681, 7.094], [3.36, 4.256, 12.794], [7.912, 9.303, 5.881], [5.876, 9.858, 11.211], [6.624, 9.085, 9.918], [9.066, 6.73, 6.595], [7.794, 5.097, 11.247], [4.341, 6.862, 6.892], [4.889, 5.607, 5.986], [4.493, 1.313, 15.271], [9.337, 5.275, 5.913], [9.717, 3.742, 9.166], [6.898, 0.48, 11.813], [0.046, 7.358, 6.925], [2.462, 5.083, 10.414], [9.098, 4.686, 10.314], [7.828, 9.237, 7.515], [9.603, 9.416, 22.158], [4.293, 7.646, 18.032], [4.127, 5.934, 20.025], [0.216, 0.667, 21.878], [6.934, 7.666, 23.248], [5.783, 2.416, 23.688], [4.344, 2.415, 22.168], [2.975, 9.408, 23.63], [6.579, 4.013, 18.0], [0.531, 5.917, 23.694], [1.261, 3.938, 18.381], [5.784, 5.92, 23.688], [4.082, 0.494, 18.08], [9.339, 2.44, 19.921], [6.935, 4.167, 23.254], [2.974, 5.911, 23.642], [4.118, 9.34, 20.031], [0.216, 4.165, 21.881], [9.6, 2.417, 22.16], [8.013, 7.747, 19.564], [2.938, 0.665, 21.683], [5.463, 4.165, 21.872], [2.974, 2.407, 23.647], [1.637, 9.276, 19.533], [9.602, 5.917, 22.156], [1.216, 1.048, 18.552], [0.531, 2.414, 23.698], [2.221, 9.209, 13.857], [6.864, 6.007, 19.481], [3.804, 2.423, 19.901], [6.772, 2.39, 19.856], [2.821, 0.506, 19.578], [10.354, 2.462, 18.01], [6.838, 7.981, 17.776], [1.24, 7.694, 15.677], [5.465, 7.663, 21.862], [4.346, 5.913, 22.167], [2.941, 7.653, 21.682], [8.222, 2.42, 23.626], [8.058, 7.207, 16.267], [6.8, 9.395, 19.899], [0.763, 9.616, 16.239], [1.683, 7.662, 23.267], [1.681, 4.162, 23.274], [8.191, 4.166, 21.669], [9.991, 6.323, 15.758], [5.526, 5.85, 17.918], [8.191, 0.671, 21.668], [6.932, 0.667, 23.251], [9.363, 5.967, 20.006], [5.439, 9.433, 18.389], [8.222, 9.417, 23.618], [2.892, 4.326, 19.555], [2.961, 7.075, 15.365], [7.939, 0.683, 19.56], [2.938, 4.154, 21.69], [0.532, 9.414, 23.695], [4.348, 9.413, 22.16], [1.596, 5.963, 19.833], [1.683, 0.663, 23.269], [9.374, 9.423, 19.985], [0.219, 7.667, 21.873], [7.895, 4.138, 19.533], [5.783, 9.416, 23.681], [8.223, 5.92, 23.62], [1.41, 7.358, 17.746], [8.193, 7.664, 21.666], [9.37, 7.728, 17.976], [6.509, 5.928, 16.128], [5.461, 0.667, 21.866], [0.126, 9.602, 18.213], [2.831, 7.581, 19.458], [6.562, 0.626, 18.048], [10.085, 1.091, 13.876], [4.11, 4.347, 17.984], [0.138, 5.812, 18.415], [10.39, 2.288, 16.04], [1.428, 0.566, 14.489], [9.268, 0.606, 18.002], [7.788, 8.427, 14.92], [1.139, 8.945, 11.518], [9.895, 5.592, 13.662], [4.53, 8.3, 14.294], [6.384, 2.208, 10.515], [6.617, 3.588, 14.336], [5.27, 2.373, 16.221], [5.362, 2.382, 18.223], [9.218, 3.796, 14.234], [7.22, 10.352, 13.945], [5.16, 10.354, 15.149], [9.246, 4.28, 17.995], [2.905, 1.226, 15.607]]}, "structure_after_r2SCAN": {"cell_angstrom": [10.5, 10.5, 29.0], "elements": "O O O O O Si Si O Si Si Si O Si Si O O O Si O Si Si O O Si Si Si O O O O O Si O O O O O O O O Si O O O Si O O O O O O O O Si O O O Si Si O Si Si Si O Si O Si O O O O O Hf O O O Hf O Hf O O O O O O O Hf O O O Hf Hf O O O O Hf O O O O O O Hf Hf O Hf O Hf O O Hf O O Hf Hf O O Hf O Hf O Hf O Hf O Hf O O Hf O Hf O O Hf O O O O O O O Hf Hf O O O Zr O Zr O O O Zr Ca Ca Ca O Zr O Ca O O O", "tags": "10101100000011110010110100110001001100111010000101011100101101001011011021122222121211221221222121211111111222211122211221121112221212122121121111111111111111111111", "positions_angstrom": [[8.509, 6.232, 12.323], [6.463, 9.793, 5.302], [7.938, 2.08, 14.781], [7.145, 3.904, 5.683], [7.086, 4.012, 11.918], [9.375, 0.86, 9.065], [5.062, 9.721, 6.14], [4.737, 3.018, 6.226], [2.286, 0.317, 6.22], [1.471, 7.931, 7.489], [6.609, 5.971, 8.576], [3.157, 4.156, 7.956], [2.523, 5.432, 11.96], [9.442, 2.541, 14.493], [1.288, 8.251, 9.066], [2.369, 1.907, 12.796], [5.326, 6.929, 8.201], [5.747, 4.28, 6.418], [1.052, 5.13, 12.565], [3.699, 2.698, 7.416], [1.222, 9.664, 9.875], [4.333, 2.46, 11.101], [3.79, 0.089, 5.584], [3.724, 2.734, 12.558], [8.681, 3.822, 6.251], [6.807, 9.943, 8.57], [10.162, 10.193, 9.841], [5.563, 9.19, 12.584], [4.597, 8.189, 6.031], [6.177, 4.528, 7.969], [0.676, 4.201, 8.595], [3.517, 1.388, 9.924], [8.748, 3.639, 7.871], [8.982, 10.395, 5.363], [2.87, 7.035, 12.241], [6.827, 5.92, 10.161], [1.889, 9.407, 6.932], [8.011, 6.479, 7.855], [9.642, 2.269, 9.818], [7.713, 0.793, 8.957], [2.165, 4.05, 9.25], [4.516, 2.015, 8.635], [4.848, 2.172, 13.643], [9.978, 0.842, 7.58], [9.97, 1.032, 5.964], [5.452, 10.163, 7.68], [8.366, 7.775, 5.54], [2.279, 2.583, 9.87], [2.732, 6.909, 7.237], [2.318, 0.245, 9.468], [0.962, 0.732, 5.356], [0.61, 7.694, 13.404], [4.454, 0.13, 10.528], [1.897, 8.311, 12.604], [9.45, 2.54, 5.604], [2.49, 1.681, 7.094], [3.559, 4.384, 12.695], [7.912, 9.303, 5.881], [5.789, 10.032, 11.238], [6.498, 9.202, 9.956], [9.066, 6.73, 6.595], [7.868, 5.22, 11.216], [4.341, 6.862, 6.892], [4.889, 5.607, 5.986], [4.556, 1.571, 15.205], [9.337, 5.275, 5.913], [9.726, 3.75, 9.154], [6.805, 0.742, 11.622], [0.046, 7.358, 6.925], [2.502, 5.202, 10.352], [9.126, 4.739, 10.271], [7.828, 9.237, 7.515], [9.7, 9.993, 21.768], [4.374, 8.238, 17.602], [4.237, 6.513, 19.616], [0.312, 1.243, 21.488], [7.031, 8.242, 22.859], [5.88, 2.993, 23.298], [4.44, 2.991, 21.778], [3.072, 9.984, 23.24], [6.678, 4.617, 17.578], [0.628, 6.493, 23.304], [1.345, 4.461, 18.041], [5.88, 6.496, 23.298], [4.173, 1.167, 17.73], [9.449, 3.004, 19.544], [7.032, 4.744, 22.864], [3.07, 6.488, 23.252], [4.229, 9.926, 19.599], [0.313, 4.741, 21.491], [9.697, 2.993, 21.771], [8.057, 8.362, 19.174], [3.035, 1.241, 21.293], [5.56, 4.741, 21.482], [3.071, 2.983, 23.257], [1.74, 9.852, 19.217], [9.698, 6.493, 21.767], [1.306, 1.58, 18.207], [0.628, 2.99, 23.308], [2.37, 9.383, 13.788], [6.959, 6.602, 19.066], [3.903, 3.01, 19.566], [6.875, 3.009, 19.503], [2.924, 1.072, 19.218], [10.465, 2.97, 17.642], [6.95, 8.602, 17.343], [1.352, 8.098, 15.388], [5.562, 8.239, 21.473], [4.443, 6.489, 21.778], [3.038, 8.229, 21.292], [8.319, 2.997, 23.236], [8.167, 7.668, 15.962], [6.875, 9.996, 19.434], [0.8, 10.064, 15.909], [1.78, 8.238, 22.877], [1.778, 4.738, 22.884], [8.288, 4.743, 21.279], [10.145, 6.712, 15.599], [5.549, 6.421, 17.574], [8.288, 1.247, 21.279], [7.029, 1.244, 22.861], [9.453, 6.482, 19.618], [5.531, 10.08, 17.811], [8.319, 9.994, 23.229], [2.964, 4.894, 19.182], [2.986, 7.224, 15.26], [8.027, 1.259, 19.174], [3.035, 4.731, 21.3], [0.629, 9.991, 23.305], [4.445, 9.989, 21.77], [1.706, 6.524, 19.443], [1.78, 1.239, 22.879], [9.464, 9.976, 19.622], [0.316, 8.244, 21.483], [8.004, 4.726, 19.126], [5.88, 9.993, 23.291], [8.32, 6.497, 23.231], [1.456, 8.004, 17.48], [8.29, 8.241, 21.276], [9.437, 8.259, 17.633], [6.421, 6.62, 15.726], [5.558, 1.243, 21.476], [0.234, 10.114, 17.881], [2.934, 8.176, 19.067], [6.671, 1.286, 17.682], [10.164, 1.461, 13.515], [4.187, 4.89, 17.622], [0.22, 6.345, 18.035], [10.601, 2.591, 15.677], [1.455, 0.882, 14.258], [9.362, 1.135, 17.647], [8.182, 8.863, 14.598], [1.449, 9.233, 11.412], [10.033, 5.874, 13.521], [4.723, 8.394, 14.448], [6.479, 2.475, 10.315], [6.674, 3.826, 14.209], [5.287, 2.836, 15.925], [5.449, 2.994, 17.925], [9.249, 4.126, 14.088], [7.251, 10.681, 13.731], [5.269, 10.6, 15.476], [9.342, 4.786, 17.586], [2.956, 1.508, 15.385]]}, "run_times": ["melt and quench of 2 cells with the learned potential PET-MAD, 64 runs (164 atoms): 1,963 to 5,732 s each on 4 vCPUs (AMD EPYC, Intel Xeon).", "r²SCAN relaxation, 127 runs (164 atoms): 104 to 916 s each on 16 vCPUs (AMD EPYC, Intel Xeon).", "HSE06 single point, 4 runs (164 atoms): 477 to 692 s each on 16 vCPUs (AMD EPYC, Intel Xeon)."]}